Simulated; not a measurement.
{"formula": "KPbPuCl6", "space_group": "P4_2nm", "property": "relaxed structure and formation energy", "method": {"name": "r²SCAN+rVV10", "program": "dft", "known_error": "On compounds of Pa to Cm in our tests, with or without rVV10, it missed over 50 measured formation enthalpies by 0.07 to 0.08 eV per atom and 147 volumes by 2.2% on average."}, "notes": ["A learned potential took the relaxation's first steps, and DFT finished it. No distortion of lower symmetry was looked for, except any that an order of spins or orbitals brings, so the crystal may be unstable against one.", "The values with spin–orbit coupling rest on a further run, with no atom moved and the spins started along c. All the others leave it out. With Pa to Cm we haven't tested the coupling's effect on the formation energy against measurement, and it can differ much between functionals and between programs.", "The hull is built from a list of measured and predicted phases of these elements, in the same method. Most of those were relaxed by a learned potential and then loosely by DFT, which in a few left the potential's cell as it was.", "In our tests the cohesive energies of Th to Cm missed by up to 1 eV per atom.", "Without spin–orbit coupling, which lowers free atoms of Tl, Pb, Bi and Po, the cohesive energy is too high.", "The density takes Pu's mass number as 244.", "A label such as Cl1 counts that element's sites, in the structure's order.", "The formation energy is relative to bcc K, fcc Pb, distorted δ-Pu (not its usual form, antiferromagnetic in r²SCAN+rVV10, unlike the real metal) and Cl₂ molecules.", "Our list of phases has no other structure of this formula, so none was compared.", "A partly filled 5f shell has several states in r²SCAN, and a calculation can end in one that is up to 0.1 eV per atom above the lowest, with another gap and another ranking of the magnetic orders.", "The moments on plutonium are the spins alone, without the orbital moment, which opposes the spin and is usually as large or larger. The real moments on plutonium, and their order, may be quite different, or they may vanish. With five 5f electrons plutonium's real moment is about 1 μB at most, and with six it is zero, so a larger spin here doesn't mean a larger real moment.", "Plutonium has no stable isotope, so this crystal is radioactive.", "With spin–orbit coupling a gap in r²SCAN+rVV10 is usually too narrow, so it needn't be nearer the real one than the gap without.", "r²SCAN+rVV10 can choose the wrong magnetic order, or give one to a crystal that really has none."], "caution": "Some of these results are doubtful; see the notes after them.", "values": {"formation_energy_eV_per_atom": -2.055, "energy_above_hull_meV_per_atom": 84, "cohesive_energy_eV_per_atom": 3.79, "band_gap_eV": 1.13, "gap_is_direct": true, "least_direct_gap_eV": 1.13, "density_g_per_cm3": 3.94, "volume_Å3_per_atom": 32.95, "magnetic_order": "ferromagnetic", "kind_of_order_is_decided_in_this_method": false, "net_moment_μB_per_formula_unit": 5.0, "formation_energy_with_spin_orbit_eV_per_atom": -2.005, "band_gap_with_spin_orbit_eV": 0.91, "dimensions_of_bonding": 3, "is_polar": true, "nearest_neighbours_Å": {"Pu–Cl": 2.72, "Pb–Cl": 2.88, "K–Cl": 3.0}, "neighbours": {"K": "6 Cl (2 at 3.00 and 4 at 3.06 Å) [KCl₆ octahedron, angles 75 to 102°]", "Pb": "6 Cl (4 at 2.88 and 2 at 2.91 Å) [PbCl₆ octahedron, angles 74 to 100°]", "Pu": "6 Cl (2 at 2.72, 2 at 2.73 and 2 at 2.74 Å) [PuCl₆ octahedron, angles 78 to 98°]", "Cl1": "1 Pu at 2.74 Å, 1 Pb at 2.88 Å and 1 K at 3.00 Å", "Cl2": "1 Pu at 2.73 Å, 1 Pb at 2.88 Å and 1 K at 3.06 Å", "Cl3": "1 Pu at 2.72 Å, 1 Pb at 2.91 Å and 1 K at 3.06 Å"}, "lowest_mixture_of_other_formulas": [{"formula": "K2PuCl5", "space_group": "Pnma", "share_of_atoms": 0.444, "formation_energy_eV_per_atom": -2.459, "structure_is_from": "the Materials Project"}, {"formula": "PbCl2", "space_group": "Pnma", "share_of_atoms": 0.333, "formation_energy_eV_per_atom": -1.464, "structure_is_from": "the Materials Project"}, {"formula": "PuCl3", "space_group": "P6_3/m", "share_of_atoms": 0.222, "formation_energy_eV_per_atom": -2.514, "structure_is_from": "the Materials Project"}], "energy_above_that_mixture_meV_per_atom": 84}, "structure": {"cell": {"a": 6.677, "c": 13.304}, "sites": [["K", "2a", 0, 0, 0], ["Pb", "2a", 0, 0, 0.3325], ["Pu", "2a", 0, 0, 0.6658], ["Cl", "4c", 0.1826, 0.1826, 0.5059], ["Cl", "4c", 0.1962, 0.1962, 0.8169], ["Cl", "4c", 0.2125, 0.2125, 0.1738]], "relaxed_in": "r²SCAN+rVV10", "before_relaxation": {"source": "a calculated one from the Alexandria database", "space_group": "P4_2nm", "cell": {"a": 6.809, "c": 13.396}, "sites": [["K", "2a", 0, 0, 0], ["Pb", "2a", 0, 0, 0.3316], ["Pu", "2a", 0, 0, 0.666], ["Cl", "4c", 0.1791, 0.1791, 0.5069], ["Cl", "4c", 0.1969, 0.1969, 0.8134], ["Cl", "4c", 0.2164, 0.2164, 0.1759]]}}, "notes_on_the_results": {"notes": ["The lowest orders that were compared lie within 1 meV per magnetic atom of each other, so in this method the crystal would order only below about 10 K, if at all, unless other pairs of spins couple more strongly.", "Through its 6 Cl, Pb shares an edge with 1 Pu, and corners with 4 Pu. Through its 6 Cl, Pu shares an edge with 1 Pb, and corners with 4 Pb. That count leaves out K.", "The magnetic order is undecided, since the lowest states are too close to rank with confidence.", "The band gap is direct, at A. Both edges of the gap belong to the majority spin. The valence bands are as high at Γ, to within 0.01 eV. r²SCAN puts the filled 5f levels of plutonium too high and the empty ones too low, so the real gap may be much wider than r²SCAN's, as it was by 1.5 to 2 eV in our tests of three dioxides.", "Spin–orbit coupling changes the gap by at most a third, and on average narrows the direct gaps by under a third of the least one, so the bands are taken not to be inverted by it."]}, "run_times": {"relaxation_and_ground_state": ["The learned potential PET-OMat, first guess at the structure, which DFT may not use (18 atoms): 9 s on 4 vCPUs (AMD EPYC).", "r²SCAN+rVV10 single point, 5 runs (18 atoms, spin-polarised): from 58 s (18 k-points, light settings) to 2.5 min (16 k-points) on 4 vCPUs (Intel Xeon), summing to 7.0 min.", "r²SCAN+rVV10 single point, 8 runs (spin-polarised): from 31 s (36 atoms, 9 k-points, light settings) to 2.7 min (36 atoms, 32 k-points) on 16 vCPUs (Intel Xeon), summing to 8.9 min.", "r²SCAN+rVV10 relaxation (18 atoms, 16 k-points, spin-polarised, 6 steps): 2.7 min on 16 vCPUs (Intel Xeon).", "r²SCAN+rVV10 single point with band energies, 3 runs (18 atoms, spin-polarised): from 75 s (18 k-points, bands at 12 k-points) to 92 s (64 k-points, bands at 18 k-points) on 16 vCPUs (Intel Xeon), summing to 4.3 min.", "r²SCAN+rVV10+SOC single point with band energies, 2 runs (18 atoms, 18 k-points): 3.5 min (bands at 12 k-points) and 18 min (with a search for the band edges over many further k-points) on 16 vCPUs (Intel Xeon).", "Together these used 11 vCPU-hours."]}}